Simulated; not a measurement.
{"formula": "C16H14N4O3S", "space_group": "P-1", "property": "orbital make-up of the electronic states", "method": {"name": "r²SCAN+rVV10, with Löwdin's projections of the states", "program": "our DFT code", "known_error": "In our tests on 61 crystals, our DFT code and VASP agreed within 0.05 eV on a centre and 1 point on a share nine times in ten, but another choice of orbitals often changes a share by 10 to 60% of itself, and typically moves a centre by 0.1 eV, or by 0.3 for an early metal's d and 0.7 for a metal's p."}, "notes": ["Our DFT code projects the states on free atoms' orbitals, made orthogonal by Löwdin's method, and our own script averages over energy, so counts and shares are approximate.", "A shell's centre is the mean energy of the middle 80% of its filled states, over all its element's atoms, and its marks are the means around their 10% and 90% points. Its count includes its share of the bonds, so a formally empty shell has one too.", "Energies are from the valence-band top, and states are counted down to −12 eV. A shell may have gaps between its marks, so its centre is a mean and needn't be a level. Weight in a distant band can pull a mark far out, and the centre too.", "The shares of the highest filled and the lowest empty state are means over any states that are degenerate with them. Those within 0.3 eV can differ, since a flatter band nearby can outweigh that state.", "The rest of the states lies in shells that aren't named, such as most elements' outer s, or in no orbital, as between the atoms."], "caution": "Some of these results are doubtful; see the notes after them.", "structure": {"cell": {"a": 7.515, "b": 8.007, "c": 14.161, "alpha": 93.78, "beta": 105.31, "gamma": 114.81}, "sites": [["C", "2i", 0.1727, 0.0817, 0.2589], ["C", "2i", 0.161, 0.6321, 0.1852], ["C", "2i", 0.1853, 0.9138, 0.2677], ["C", "2i", 0.2077, 0.2034, 0.3429], ["C", "2i", 0.2314, 0.8683, 0.3618], ["C", "2i", 0.2536, 0.1598, 0.4378], ["C", "2i", 0.2347, 0.0043, 0.9756], ["C", "2i", 0.2642, 0.991, 0.4457], ["C", "2i", 0.2518, 0.8607, 0.9247], ["C", "2i", 0.2813, 0.1706, 0.9406], ["C", "2i", 0.2905, 0.2872, 0.5263], ["C", "2i", 0.2856, 0.509, 0.6212], ["C", "2i", 0.3174, 0.8847, 0.8408], ["C", "2i", 0.3438, 0.1974, 0.8565], ["C", "2i", 0.3491, 0.7331, 0.7908], ["C", "2i", 0.3615, 0.0532, 0.807], ["H", "2i", 0.1349, 0.5707, 0.1091], ["H", "2i", -0.1372, 0.8842, 0.8142], ["H", "2i", 0.0397, 0.5386, 0.2127], ["H", "2i", 0.2043, 0.3357, 0.3342], ["H", "2i", 0.1382, 0.4452, 0.4627], ["H", "2i", 0.1862, 0.9868, 0.0413], ["H", "2i", 0.3117, 0.6528, 0.233], ["H", "2i", 0.2478, 0.7416, 0.37], ["H", "2i", 0.2182, 0.7307, 0.9515], ["H", "2i", 0.3009, 0.9572, 0.519], ["H", "2i", 0.2836, 0.6022, 0.8164], ["H", "2i", 0.3775, 0.3273, 0.8296], ["H", "2i", 0.4865, 0.2253, 0.1957], ["H", "2i", 0.5919, 0.9273, 0.2593], ["O", "2i", 0.1527, 0.8065, 0.181], ["O", "2i", 0.2253, 0.3036, 0.0723], ["O", "2i", 0.2819, 0.46, 0.9558], ["N", "2i", 0.2273, 0.425, 0.5238], ["N", "2i", 0.2616, 0.3213, -0.0071], ["N", "2i", 0.3855, 0.2918, 0.6196], ["N", "2i", 0.3819, 0.4323, 0.6801], ["S", "2i", 0.2314, 0.6902, 0.6555]], "relaxed_in": "r²SCAN+rVV10", "starting_structure": "a measured one from the Crystallography Open Database"}, "values": {"filled_shells": {"C 2p": {"electrons_per_atom": 2.7, "centre_eV": -5.36, "lower_mark_eV": -9.9, "upper_mark_eV": -1.6}, "H 1s": {"electrons_per_atom": 0.7, "centre_eV": -6.27, "lower_mark_eV": -10.5, "upper_mark_eV": -3.3}, "O 2p": {"electrons_per_atom": 4.3, "centre_eV": -4.43, "lower_mark_eV": -8.9, "upper_mark_eV": -1.9}, "N 2p": {"electrons_per_atom": 3.1, "centre_eV": -5.58, "lower_mark_eV": -10.7, "upper_mark_eV": -1.4}, "S 3p": {"electrons_per_atom": 3.9, "centre_eV": -3.62, "lower_mark_eV": -7.4, "upper_mark_eV": -0.7}}, "shares_within_0.3_eV_of_the_valence_band_top_percent": {"C 2p": 51, "N 2p": 20, "S 3p": 13, "O 2p": 12, "H 1s": 2, "the rest": 1}, "shares_within_0.3_eV_of_the_conduction_band_bottom_percent": {"O 2p": 41, "C 2p": 29, "N 2p": 26, "H 1s": 1, "S 3p": 1, "the rest": 3}, "shares_of_the_highest_filled_state_percent": {"C 2p": 51, "N 2p": 23, "S 3p": 12, "O 2p": 10, "H 1s": 2, "the rest": 1}, "shares_of_the_lowest_empty_state_percent": {"O 2p": 40, "C 2p": 31, "N 2p": 25, "S 3p": 1, "H 1s": 1, "the rest": 3}}, "ground_state": {"method": "r²SCAN+rVV10", "program": "our DFT code", "energy_above_hull_meV_per_atom": 328, "magnetic_order": "none"}, "notes_on_the_results": {"notes": ["What a shell has below the lowest energy that is counted, as in the 2s bands of N, O and F, is left out, so its count can be short. That limit may run through a band here, so the marks and centres of H 1s and N 2p may depend on it.", "The remaining notes are on the crystal's structure and ground state.", "The crystal's relaxation moved far from the starting structure.", "Its volume ends 6% smaller and its cell's c ends 13% longer than in the measured structure from which it began. The calculation leaves out thermal and zero-point expansion.", "In our tests on crystals of molecules, so narrow a gap in r²SCAN+rVV10 was typically 25 to 40% narrower than HSE06's, which may itself be too narrow."]}, "run_times": {"this_property": ["Our DFT code, r²SCAN+rVV10 single point with density of states (76 atoms, 48 k-points, 360-point k-mesh for the density of states): 8.1 min on 16 vCPUs (Intel Xeon)."]}}